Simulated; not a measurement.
{"formula": "NbFeRuAl", "space_group": "F-43m", "property": "lattice thermal conductivity", "of": {"temperature_K": 300}, "method": {"name": "the phonons' Boltzmann equation with three-phonon, four-phonon and isotope scattering, and wave-like tunnelling between branches, on forces from r²SCAN", "program": "The DFT code, phono3py 4.13 and FourPhonon 1.3, with our own scripts for the force constants", "known_error": "In our test of r²SCAN near 300 K on 44 crystals that are bonded in three dimensions, it lay typically 13% above single crystals' measured values and 50% above polycrystals', and one in ten was off by a factor of 2."}, "notes": ["Fe and Ru are ordered here on sites with like surroundings, over which a real sample may mix them at random. The conductivity is the ordered model's. Scattering by disorder is left out, so the disordered alloy's may be several times lower, above all where it mixes unlike masses.", "The conductivity is a mean over directions, for the perfect lattice as it is at 0 K, whether or not that survives to this temperature.", "The strongest bonds set the cubic forces' share, which says little of a loosely held atom.", "The carriers' medians are weighted by the heat that each mode carries, and that of the free path needn't be the product of the other two. These medians follow whichever modes still carry the heat, so more scattering can raise them.", "Branches are counted from the lowest at each wavevector.", "The phonons' mesh has 3,375 wavevectors, and a listed mode's share of the heat is that of all its equivalent wavevectors together. The modes nearest Γ also stand for the longer waves that the mesh misses, so their shares, and those of the lowest frequencies, depend on the mesh.", "The grains' walls are taken to scatter every phonon.", "Wavevectors q are in the reciprocal axes of the conventional cell.", "The remaining notes are on the crystal's structure and ground state.", "r²SCAN puts the magnetic metals Cr, Fe and Co too low in energy beside many of their compounds, so one that has been made can seem unstable, most of all where that element is among its competing phases.", "In an intermetallic compound, boride, carbide or silicide of a transition metal, the gap in r²SCAN can be too wide as well as too narrow."], "caution": "Some of these results are doubtful; see the notes after them.", "values": {"conductivity_W_per_m_K": 38, "isotopically_pure_conductivity_W_per_m_K": 43, "conductivity_in_100_nm_grains_W_per_m_K": 21, "lattice_thermal_diffusivity_mm2_per_s": 14, "isochoric_heat_capacity_MJ_per_m3_K": 2.69, "heat_carriers": {"median_free_path_nm": 79, "median_speed_km_per_s": 3.6, "median_lifetime_ps": 18, "percent_of_heat_capacity_that_carries_half_the_heat": 2.8}, "frequency_below_which_heat_is_carried_cm-1": {"50%": 126, "90%": 245}, "percent_of_heat_by_frequency_cm-1": {"0 to 50": 12, "50 to 100": 26, "100 to 150": 24, "150 to 200": 18, "200 to 250": 10, "250 to 300": 7, "over 300": 1}, "percent_of_heat_by_branch": {"1": 23, "2": 25, "3": 33, "4": 1, "5": 2, "6": 2, "7 to 12": 14}, "modes_that_carry_the_most_heat": [{"branch": 3, "at": "q = (1/15, 1/15, 1/15)", "equivalent_wavevectors": 8, "frequency_cm-1": 44, "speed_km_per_s": 6.9, "lifetime_ps": 86, "percent_of_heat": 3.4}, {"branch": 3, "at": "q = (1/5, 1/15, 1/15)", "equivalent_wavevectors": 24, "frequency_cm-1": 84, "speed_km_per_s": 6.5, "lifetime_ps": 40, "percent_of_heat": 3.1}, {"branch": 3, "at": "q = (2/15, 2/15, 0)", "equivalent_wavevectors": 12, "frequency_cm-1": 72, "speed_km_per_s": 6.7, "lifetime_ps": 61, "percent_of_heat": 2.8}, {"branch": 3, "at": "q = (2/15, 0, 0)", "equivalent_wavevectors": 6, "frequency_cm-1": 52, "speed_km_per_s": 6.8, "lifetime_ps": 92, "percent_of_heat": 2.6}, {"branch": 3, "at": "q = (1/3, 1/5, 1/15)", "equivalent_wavevectors": 48, "frequency_cm-1": 142, "speed_km_per_s": 5.5, "lifetime_ps": 19, "percent_of_heat": 1.8}, {"branch": 2, "at": "q = (1/15, 1/15, 1/15)", "equivalent_wavevectors": 8, "frequency_cm-1": 26, "speed_km_per_s": 4.0, "lifetime_ps": 120, "percent_of_heat": 1.6}, {"branch": 1, "at": "q = (1/15, 1/15, 1/15)", "equivalent_wavevectors": 8, "frequency_cm-1": 26, "speed_km_per_s": 4.0, "lifetime_ps": 120, "percent_of_heat": 1.6}, {"branch": 1, "at": "q = (1/5, 1/15, 1/15)", "equivalent_wavevectors": 24, "frequency_cm-1": 48, "speed_km_per_s": 3.9, "lifetime_ps": 46, "percent_of_heat": 1.3}], "heat_capacity_weighted_anharmonic_linewidth_percent_of_frequency": 0.23, "cubic_forces_at_classical_thermal_displacements_percent_of_harmonic": 9, "four_phonon_percent_of_heat_carrying_phonons_scattering": 4, "tunnelling_percent_of_conductivity": 0}, "structure": {"cell": {"a": 6.032}, "sites": [["Nb", "4a", 0, 0, 0], ["Fe", "4c", 0.25, 0.25, 0.25], ["Ru", "4d", 0.75, 0.75, 0.75], ["Al", "4b", 0.5, 0.5, 0.5]], "relaxed_in": "r²SCAN", "starting_structure": "a calculated one from the Open Quantum Materials Database"}, "ground_state": {"method": "r²SCAN", "program": "dft", "energy_above_hull_meV_per_atom": 36, "magnetic_order": "none"}, "notes_on_the_results": {"notes": ["The force constants were fitted to the forces in 84 randomly displaced supercells, without the long-range forces of Born charges, which couldn't be calculated.", "The conductivity would be 5% higher without four-phonon scattering, and 4% lower in the relaxation-time approximation.", "Our own correction for the longest sound waves, which phono3py's mesh samples poorly, gives 6% of the conductivity.", "A separate calculation of its harmonic spectrum, by frozen waves, found no imaginary mode at its own wavevectors."]}, "run_times": {"this_property": ["Drawing of randomly displaced supercells: 1 s on 4 vCPUs (Intel Xeon).", "r²SCAN single point, 84 runs: from 14 s (16 atoms, 3×3×3 k-mesh) to 1.9 min (32 atoms, 18 k-points) on 4 vCPUs, summing to 59 min.", "r²SCAN single point, 4 runs (32 atoms): from 19 s (32 k-points) to 25 s (36 k-points) on 16 vCPUs (AMD EPYC), summing to 85 s.", "phono3py and FourPhonon, phonon Boltzmann transport with three-phonon scattering and randomly sampled four-phonon processes, after a fit of force constants to given forces (4 atoms, 3,375 three-phonon q-points): 2.0 min on 16 vCPUs (AMD EPYC).", "Together these used 4.8 vCPU-hours."]}}